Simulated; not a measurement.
{"formula": "CaNpTiO6", "space_group": "P-31c", "property": "magnetic ground state among collinear orders", "method": {"name": "r²SCAN+U (U = 1 eV on Np and 1.4 eV on Ti)", "program": "dft", "known_error": "Our tests don't give its error for the magnetic order of a compound of Np or Pu, and it can choose the wrong order, or give one to a crystal that really has none."}, "notes": ["The moments are spins alone, and a site's is that within a sphere whose radius is about 0.4 of its atom's shortest bond.", "The values with spin–orbit coupling rest on a further run, with no atom moved and the spins started along c. All the others leave it out. A small change in an actinide's spin doesn't show that the coupling matters little.", "The moments on neptunium are the spins alone, without the orbital moment, which opposes the spin and is usually as large or larger. The real moments on neptunium, and their order, may be quite different, or they may vanish.", "With spin–orbit coupling a gap in r²SCAN+U is usually too narrow, so it needn't be nearer the real one than the gap without."], "caution": "Some of these results are doubtful; see the notes after them.", "structure": {"cell": {"a": 5.382, "c": 9.768}, "sites": [["Ca", "2b", 0, 0, 0], ["Np", "2c", "1/3", "2/3", 0.25], ["Ti", "2d", "2/3", "1/3", 0.25], ["O", "12i", 0.0123, 0.3709, 0.6418]], "relaxed_in": "r²SCAN+U (U = 1 eV on Np and 1.4 eV on Ti)", "starting_structure": "a calculated one from the Alexandria database"}, "values": {"magnetic_order": "ferromagnetic", "kind_of_order_is_decided_in_this_method": false, "net_moment_μB_per_formula_unit": 1.0, "magnetisation_T": 0.095, "site_moments_μB": {"Np": 1.05, "O": -0.05}, "with_spin_orbit": {"sizes_of_spin_moments_μB": {"Np": 0.96}, "net_spin_moment_μB_per_formula_unit": 0.94}, "without_it_on_the_same_k_points": {"sizes_of_spin_moments_μB": {"Np": 1.05}, "net_spin_moment_μB_per_formula_unit": 1.0}, "list_of_orders": [{"order": "parallel spins", "energy_meV_per_magnetic_atom": 0}, {"order": "spins opposed in none of the Np–Np pairs at 5.38 Å and half at 5.79 Å", "energy_meV_per_magnetic_atom": 0.1}, {"order": "spins opposed in none of the Np–Np pairs at 5.38 Å and all at 5.79 Å", "energy_meV_per_magnetic_atom": 0.1}, {"order": "spins opposed in 2/3 of the Np–Np pairs at 5.38 Å and 1/3 at 5.79 Å", "energy_meV_per_magnetic_atom": 0.1}]}, "ground_state": {"method": "r²SCAN+U", "program": "dft", "energy_above_hull_meV_per_atom": 38}, "notes_on_the_results": {"notes": ["By their coarse meshes of k-points, the list's energies can be several meV off.", "The lowest orders that were compared lie within 1 meV per magnetic atom of each other, so in this method the crystal would order only below about 10 K, if at all, unless other pairs of spins couple more strongly.", "The magnetic order is undecided, since the lowest states are too close to rank with confidence. One of them has opposed spins and no net moment, and the values are for another.", "This is the lowest state found from seven collinear starts. The list's distances and energies, per Np, are from rougher runs with fewer k-points, on the structure relaxed from parallel spins. The gap depends on the order: in r²SCAN+U and on the same k-points, another state, with opposed spins and no net moment, has a gap that is 0.10 eV wider. The list leaves out further states, from +0.2 up.", "The electrons with a U may settle in several states, and this is the lowest that a search found in this cell."]}}